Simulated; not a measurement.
{"formula": "Ba4Ti3O10", "space_group": "Fmm2", "property": "effective masses", "method": {"name": "r²SCAN without spin–orbit coupling or phonons, as the bare bands' conductivity masses, averaged over each edge's carriers at 300 K", "program": "The DFT code and BoltzTraP2 26.3.1"}, "notes": ["A carrier's mass is the harmonic mean over directions.", "The distance to the next band is the least at one k-point, among the states within 0.1 eV of the edge.", "Values are capped at 50 mₑ. A heavier mass is only rough, and the interpolation's noise can make it far too light.", "Coordinates of k are in the reciprocal axes of the conventional cell.", "The remaining notes are on the crystal's structure and ground state.", "The gap in r²SCAN is typically 20 to 30% too narrow, by our tests."], "caution": "Some of these results are doubtful; see the notes after them.", "structure": {"cell": {"a": 5.702, "b": 29.161, "c": 5.723}, "sites": [["Ba", "8c", 0, 0.0677, 0], ["Ba", "8c", 0, 0.2015, 0.0015], ["Ti", "4a", 0, 0, 0.4856], ["Ti", "8c", 0, 0.1374, 0.4878], ["O", "8c", 0, 0.068, 0.5159], ["O", "8c", 0, 0.2036, 0.5151], ["O", "8d", 0.244, 0, 0.2691], ["O", "16e", 0.2446, 0.1369, 0.2669]], "relaxed_in": "r²SCAN", "starting_structure": "a calculated one from the Materials Project"}, "values": {"electron_mass_mₑ": 1.4, "electron_masses_by_direction_mₑ": {"along c": 0.72, "along a": 1.3, "along b": "over 50"}, "electron_density_of_states_mass_mₑ": 3.0, "effective_density_of_conduction_states_at_300_K_per_cm3": 1.3e+20, "conduction_bottom_at": "zone-boundary point k = (0, 1, 0)", "distance_to_the_next_conduction_band_eV": 0.0, "hole_mass_mₑ": 4.7, "hole_masses_by_direction_mₑ": {"along c": 3.3, "along a": 3.4, "along b": 25}, "hole_density_of_states_mass_mₑ": 11, "effective_density_of_valence_states_at_300_K_per_cm3": 8.9e+20, "valence_top_at": "zone-boundary point k = (1, 0, 0)", "distance_to_the_next_valence_band_eV": 0.0}, "ground_state": {"method": "r²SCAN", "program": "dft", "energy_above_hull_meV_per_atom": 3, "magnetic_order": "none"}, "notes_on_the_results": {"notes": ["Electrons, whose edge lies at the zone-boundary point k = (0, 1, 0): 0.72 mₑ along c, 1.29 along a and 580 along b, with a harmonic mean of 1.38. Their density-of-states mass, with all bands and valleys, is 2.96 mₑ. Two bands meet at the edge."], "on_the_method": {"known_error": "We have no test on bands as narrow as its holes', whose masses depend strongly on the functional, and whose real carriers often hop as small polarons, while in our tests the electrons' masses of 12 semiconductors were 8% off HSE06's."}}, "run_times": {"this_property": ["r²SCAN single point with band energies, 2 runs (17 atoms, 40 k-points): 46 s (bands at 33 k-points) and 54 s (bands at 49 k-points) on 4 vCPUs (AMD EPYC).", "r²SCAN single point with band energies, 4 runs (17 atoms, 40 k-points): from 21 s (bands at 248 k-points) to 29 s (bands at 320 k-points) on 16 vCPUs (AMD EPYC), summing to 97 s.", "BoltzTraP2, band interpolation and Boltzmann transport (17 atoms, 12 bands, 563 irreducible k-points): 20 s on 4 vCPUs (AMD EPYC).", "Together these used 34 vCPU-minutes."]}}